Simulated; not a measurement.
{"formula": "NbCoNiIn", "space_group": "F-43m", "property": "magnetic ground state among collinear orders", "method": {"name": "r²SCAN", "program": "dft", "known_error": "On metals of V to Ni other than oxides and halides in our tests, it told rightly whether a magnet has a net moment or is an antiferromagnet in 82 of 96, made strong magnets' net moments 14% too large on average, and gave moments to 13 of 22 that have no magnetic order. Its competing phases and elements may have used any of our builds. Put on one zero, their energies agreed within 0.13 meV per atom in nine of ten, but about one magnetic run in fifty ended in another state."}, "notes": ["The moments are spins alone, and a site's is that within a sphere whose radius is about 0.4 of its atom's shortest bond.", "r²SCAN puts the magnetic metals Cr, Fe and Co too low in energy beside many of their compounds, so one that has been made can seem unstable, most of all where that element is among its competing phases.", "Plain r²SCAN's moments in the antiferromagnetic metals that we tested were about right where the measured ones are large, but 1 to 2 μB too high where those are about 2 μB or less. Plain r²SCAN also gives moments, small or large, to many metals that have no magnetic order."], "caution": "Some of these results are doubtful; see the notes after them.", "structure": {"cell": {"a": 6.164}, "sites": [["Nb", "4a", 0, 0, 0], ["Co", "4c", 0.25, 0.25, 0.25], ["Ni", "4d", 0.75, 0.75, 0.75], ["In", "4b", 0.5, 0.5, 0.5]], "relaxed_in": "r²SCAN", "starting_structure": "a calculated one from the Alexandria database"}, "values": {"magnetic_order": "antiferromagnetic", "kind_of_order_is_decided_in_this_method": true, "net_moment_μB_per_formula_unit": 0.0, "site_moments_μB": {"Co": [1.58, -1.58], "Ni": [0.05, -0.05]}, "list_of_orders": [{"order": "the ground state's order (spins opposed in half of the Co–Co pairs at 4.36 Å and all at 6.17 Å)", "energy_meV_per_magnetic_atom": -33}, {"order": "spins opposed in 2/3 of the Co–Co pairs at 4.36 Å and 1/3 at 6.17 Å", "energy_meV_per_magnetic_atom": -8.8}, {"order": "parallel spins", "energy_meV_per_magnetic_atom": 0}, {"order": "spins opposed in 2/3 of the Co–Co pairs at 4.36 Å and none at 6.17 Å", "energy_meV_per_magnetic_atom": 3.8}]}, "ground_state": {"method": "r²SCAN", "program": "dft", "energy_above_hull_meV_per_atom": 55}, "notes_on_the_results": {"notes": ["By their coarse meshes of k-points, the list's energies can be several meV off.", "Spins are opposed in half of the Co–Co pairs at 4.36 Å and in all at 6.16 Å. The spins form alternating (111) layers, 3.6 Å apart.", "This is the lowest state found from five collinear starts. The list's distances and energies, per Co, are from rougher runs with fewer k-points, on the structure relaxed from parallel spins. With the two compared states relaxed and with the full k-points, this state lies 34 meV per Co below parallel spins. The list leaves out the state without moments, which lies at +322.", "In its magnetic order, a distortion shifts atoms by up to 0.01 Å, which is averaged out in the structure that is given."]}}